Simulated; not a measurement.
{"formula": "Ca8Ag2Au", "space_group": "C2/m", "property": "relaxed structure and formation energy", "method": {"name": "r²SCAN", "program": "dft", "known_error": "On alloys and other crystals with few anions or none in our tests, it missed measured formation enthalpies by 0.05 eV per atom and volumes by 1.5% on average. Its competing phases and elements may have used any of our builds. Put on one zero, their energies agreed within 0.13 meV per atom in nine of ten, but about one magnetic run in fifty ended in another state."}, "notes": ["The values with spin–orbit coupling rest on a further run, with no atom moved. All the others leave it out.", "The hull is built from a list of measured and predicted phases of these elements, in the same method. Most of those were relaxed by a learned potential and then loosely by DFT, which in a few left the potential's cell as it was.", "In our tests the cohesive energies of 22 transition metals missed by 0.4 eV per atom on average, and a compound carries its elements' errors in proportion.", "The states at the Fermi level are averaged over about 0.1 eV.", "A label such as Ca1 counts that element's sites, in the structure's order.", "The formation energy is relative to fcc Ca, fcc Ag and fcc Au.", "Our list of phases has no other structure of this formula, so none was compared."], "values": {"formation_energy_eV_per_atom": -0.256, "energy_above_hull_meV_per_atom": 55, "cohesive_energy_eV_per_atom": 2.6, "band_gap_eV": 0.0, "states_at_fermi_level_per_eV_per_atom": 0.71, "unenhanced_sommerfeld_coefficient_mJ_per_K2_per_mol_of_atoms": 1.66, "density_g_per_cm3": 3.23, "volume_Å3_per_atom": 34.31, "magnetic_order": "none", "formation_energy_with_spin_orbit_eV_per_atom": -0.257, "band_gap_with_spin_orbit_eV": 0.0, "states_at_fermi_level_with_spin_orbit_per_eV_per_atom": 0.71, "dimensions_of_bonding": 3, "is_polar": false, "nearest_neighbours_Å": {"Ca–Au": 2.9, "Ca–Ag": 3.09}, "neighbours": {"Ca1": "2 Ag at 3.12 Å (84° apart) and 6 Ca at 3.65 to 3.86 Å", "Ca2": "1 Au at 3.02 Å, 3 Ag (2 at 3.13 and 1 at 3.69 Å) and 10 Ca at 3.94 to 4.19 Å", "Ca3": "2 Ag at 3.09 Å (85° apart) and 8 Ca at 3.65 to 3.97 Å", "Ca4": "2 Au at 2.90 Å (92° apart), 1 Ag at 3.65 Å and 10 Ca at 3.80 to 4.15 Å", "Ag": "8 Ca (6 at 3.09 to 3.13 and 2 at 3.65 to 3.69 Å)", "Au": "6 Ca (4 at 2.90 and 2 at 3.02 Å) [octahedron, angles 85 to 95°]"}, "lowest_mixture_of_other_formulas": [{"formula": "Ca3Ag", "space_group": "Pnma", "share_of_atoms": 0.591, "formation_energy_eV_per_atom": -0.178, "structure_is_by_analogy": true}, {"formula": "Ca5Au2", "space_group": "C2/c", "share_of_atoms": 0.318, "formation_energy_eV_per_atom": -0.573, "structure_is_from": "the Materials Project"}, {"formula": "Ca5Ag3", "space_group": "I4/mcm", "share_of_atoms": 0.091, "formation_energy_eV_per_atom": -0.257, "structure_is_from": "the Materials Project"}], "energy_above_that_mixture_meV_per_atom": 55}, "structure": {"cell": {"a": 19.044, "b": 4.153, "c": 9.627, "beta": 97.54}, "sites": [["Ca", "4i", 0.0979, 0, 0.5556], ["Ca", "4i", 0.1576, 0, 0.9857], ["Ca", "4i", 0.2884, 0, 0.6688], ["Ca", "4i", 0.5065, 0, 0.2113], ["Ag", "4i", 0.318, 0, 0.2465], ["Au", "2a", 0, 0, 0]], "relaxed_in": "r²SCAN", "before_relaxation": {"source": "a calculated one from the Alexandria database", "space_group": "C2/m", "cell": {"a": 19.085, "b": 4.543, "c": 8.609, "beta": 96.58}, "sites": [["Ca", "4i", 0.0979, 0, 0.5398], ["Ca", "4i", 0.1581, 0, 0.9893], ["Ca", "4i", 0.2891, 0, 0.6611], ["Ca", "4i", 0.499, 0, 0.2181], ["Ag", "4i", 0.3153, 0, 0.2685], ["Au", "2a", 0, 0, 0]]}}, "notes_on_the_results": {"notes": ["DFT reaches this structure both by itself and after a learned potential has taken the relaxation's first steps. No distortion of lower symmetry was looked for, except any that an order of spins or orbitals brings, so the crystal may be unstable against one.", "No moments survive from a start with parallel spins."]}, "run_times": {"relaxation_and_ground_state": ["The learned potential PET-MAD, first guess at the structure, which DFT may not use (11 atoms): 12 s on 4 vCPUs (AMD EPYC).", "r²SCAN single point, 3 runs (11 atoms): from 21 s (108 k-points, light settings) to 59 s (30 k-points, spin-polarised) on 4 vCPUs (AMD EPYC), summing to 2.2 min.", "r²SCAN single point, 2 runs (11 atoms): 14 s (240 k-points) and 18 s (108 k-points, spin-polarised, light settings) on 16 vCPUs (AMD EPYC).", "r²SCAN relaxation, 3 runs (11 atoms): from 11 s (60 k-points, 4 steps) to 16 s (108 k-points, 5 steps) on 16 vCPUs (AMD EPYC), summing to 40 s.", "r²SCAN single point with band energies (11 atoms, 120 k-points, bands at 177 k-points): 26 s on 16 vCPUs (AMD EPYC).", "r²SCAN single point with density of states (11 atoms, 60 k-points, 480-point k-mesh for the density of states): 15 s on 16 vCPUs (AMD EPYC).", "r²SCAN+SOC single point with density of states (11 atoms, 60 k-points, 480-point k-mesh for the density of states): 90 s on 16 vCPUs (AMD EPYC).", "Together these used 64 vCPU-minutes."]}}